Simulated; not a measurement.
{"formula": "SrTiO3", "space_group": "I4/mcm", "property": "large polarons", "method": {"name": "r²SCAN, by Fröhlich's model and Feynman's solution of it, from the band masses, the Born charges and the vibrations at Γ", "program": "dft", "known_error": "In our tests on six simple semiconductors and halides, the electrons' coupling lay within 20% of the value that follows from measurements in five (listed by Devreese, arXiv:cond-mat/0004497) and was half of it in CuCl (whose measured phonon we took from memory), and holes, edges of d or f bands and compounds of Pb, Bi or Po weren't tested."}, "notes": ["Masses are in electron masses, at the polar phonons' energy from each band edge, and α is the Fröhlich coupling. The model leaves out short-range forces, which can trap a carrier whatever its α.", "The remaining notes are on the crystal's structure and ground state.", "The gap in r²SCAN is typically 20 to 30% too narrow, by our tests."], "caution": "Some of these results are doubtful; see the notes after them.", "values": {"electron_frohlich_coupling": null, "electron_polaron_binding_meV": null, "electron_polaron_mass_m_e": null, "hole_frohlich_coupling": null, "hole_polaron_binding_meV": null, "hole_polaron_mass_m_e": null, "mean_longitudinal_polar_phonon_meV": null}, "structure": {"cell": {"a": 5.518, "c": 7.827}, "sites": [["Sr", "4b", 0, 0.5, 0.25], ["Ti", "4c", 0, 0, 0], ["O", "4a", 0, 0, 0.25], ["O", "8h", 0.2333, 0.7333, 0]], "relaxed_in": "r²SCAN", "starting_structure": "a calculated one from the Materials Project"}, "ground_state": {"method": "r²SCAN", "program": "dft", "energy_above_hull_meV_per_atom": 0, "magnetic_order": "none"}, "notes_on_the_results": {"notes": ["A vibration at Γ is imaginary, at 88i cm⁻¹, so the crystal would distort. That vibration's kinetic energy is 65% O and 32% Ti.", "ε∞ is 5.65. What follows is for the undistorted crystal, and leaves out any vibration that stays imaginary with the long wave's own field. By the others, 1/ε∞ − 1/ε₀, as a mean over directions, is 0.180, which is over 1/ε∞, as it can be only in an unstable crystal. The longitudinal polar modes that screen most lie between 58 and 95 meV. Of all this, only ε∞ counts as a value.", "Electrons, at Γ: the conductivity mass is 0.68, and α uses ⟨√m⟩² = 0.84, over 3 bands. Summed over the polar modes, α is 2.07, and with a mean phonon of 87 meV the length √(ħ/2mω) is 7.2 Å. The polaron is bound by 186 meV, and its mass is 1.0. The bands' mixing, which is left out, would make the polaron heavier. By direction and band, the masses run from about 0.43 to 7.7 or more, so one mass stands for them only roughly. None of these numbers for the electrons counts as a value, since the crystal would distort.", "Holes, at Γ: the conductivity mass is 1.7, and α uses ⟨√m⟩² = 2.0, over 2 bands. Summed over the polar modes, α is 3.22, and with a mean phonon of 87 meV the length √(ħ/2mω) is 4.7 Å. The polaron is bound by 293 meV, and its mass is 3.6. The bands' mixing, which is left out, would make the polaron heavier. By direction and band, the masses run from about 0.85 to 20 or more, so one mass stands for them only roughly. So heavy a carrier, with so short a length, may really be a small polaron, which this model doesn't describe. None of these numbers for the holes counts as a value, since the crystal would distort."]}, "run_times": {"this_property": ["r²SCAN DFPT Γ-point phonons, permittivity and Born charges with their ground state (10 atoms, 5×5×5 k-mesh, 5×5×5 k-mesh for the density and further k-points of its own for the field's response): 16 s on 16 vCPUs (AMD EPYC).", "r²SCAN single point with band energies, 7 runs (10 atoms, 75 k-points): from 3 s (bands at 1 k-point) to 7 s (bands at 49 k-points) on 4 vCPUs (AMD EPYC), summing to 32 s.", "Together these used 6.4 vCPU-minutes."]}}